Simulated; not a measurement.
{"formula": "Pa4H15", "space_group": "I-43d", "property": "magnetic ground state among collinear orders", "method": {"name": "r²SCAN", "program": "dft", "known_error": "On compounds of Ce, Yb and the actinides in our tests, it told rightly whether a magnet has a net moment or is an antiferromagnet in 29 of 41, and gave moments to 30 of 43 that have no magnetic order. Its competing phases and elements may have used any of our builds. Put on one zero, their energies agreed within 0.13 meV per atom in nine of ten, but about one magnetic run in fifty ended in another state."}, "notes": ["The moments are spins alone, and a site's is that within a sphere whose radius is about 0.4 of its atom's shortest bond.", "The values with spin–orbit coupling rest on a further run, with no atom moved and the spins started along c. All the others leave it out.", "The polarisation is averaged over about 0.1 eV.", "Few compounds of Pa have been made, so a missing competing phase is likelier than usual.", "A partly filled 5f shell has several states in r²SCAN, and a calculation can end in one that is up to 0.1 eV per atom above the lowest, with another gap and another ranking of the magnetic orders. In our tests, r²SCAN's volumes for metals with moments on uranium, plutonium or americium ran from 6% too small to 15% too large.", "The fillings of the 5f orbitals in these states weren't compared, so some of the difference between them may not be a coupling of the spins.", "r²SCAN can give a metal moments that are too large, or that the real one lacks, and can choose the wrong order."], "caution": "Some of these results are doubtful; see the notes after them.", "values": {"magnetic_order": "ferromagnetic", "kind_of_order_is_decided_in_this_method": true, "net_moment_μB_per_formula_unit": 5.0, "magnetisation_T": 0.34, "site_moments_μB": {"Pa": 0.77}, "spin_polarisation_at_fermi_level_percent": 100, "whole_band_gap_of_the_insulating_spin_eV": 3.11, "with_spin_orbit": {"sizes_of_spin_moments_μB": {"Pa": 0.7}, "net_spin_moment_μB_per_formula_unit": 4.73}, "without_it_on_the_same_k_points": {"sizes_of_spin_moments_μB": {"Pa": 0.77}, "net_spin_moment_μB_per_formula_unit": 5.0}, "list_of_orders": [{"order": "parallel spins", "energy_meV_per_magnetic_atom": 0}, {"order": "spins opposed in 1/3 of the Pa–Pa pairs at 3.78 Å and half at 3.82 Å", "energy_meV_per_magnetic_atom": 42}, {"order": "spins opposed in 2/3 of the Pa–Pa pairs at 3.78 Å and all at 3.82 Å", "energy_meV_per_magnetic_atom": 46}, {"order": "spins opposed in all of the Pa–Pa pairs at 3.78 Å and half at 3.82 Å", "energy_meV_per_magnetic_atom": 55}]}, "structure": {"cell": {"a": 8.83}, "sites": [["Pa", "16c", 0.2101, 0.2101, 0.2101], ["H", "12a", 0.375, 0, 0.25], ["H", "48e", 0.0272, 0.3737, 0.1576]], "relaxed_in": "r²SCAN", "starting_structure": "a guess, made by putting other elements into another crystal's structure, and relaxing or resizing it with learned potentials"}, "ground_state": {"method": "r²SCAN", "program": "dft", "energy_above_hull_meV_per_atom": 0}, "notes_on_the_results": {"notes": ["By their coarse meshes of k-points, the list's energies can be several meV off.", "The moments on protactinium are the spins alone, without the orbital moment, which opposes the spin and is usually as large or larger. The real moments on protactinium, and their order, may be quite different, and in many such metals they vanish.", "This is the lowest state found from seven collinear starts. The list's distances and energies, per Pa, are from rougher runs with fewer k-points, on the structure relaxed from parallel spins. With the two compared states relaxed and with the full k-points, the best other state lies 40 meV per Pa higher. The list leaves out further states, from +55 up.", "It is a half-metal, with its gap in the minority spin. DFT can miss strong correlation in the 5f bands of protactinium, so the real states at the Fermi level may be quite different."]}}